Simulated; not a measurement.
{"compound": "Zn2(C10H12NO)2(Et)2", "formula": "C24H34N2O2Zn2", "g_per_mol": 513.3, "ligands_with_charges_guessed_from_their_bond_lengths": {"C10H12NO": "CC(C)N=c1cccccc1[O-], bound by 1 N and 1 O to 2 metal atoms", "Et": "C[CH2-], bound by 1 C"}, "crystal": "The start is a measured structure (at 173 K, Meyer et al., 2006, doi:10.1021/om060369i; COD 4075562). As it's used here, it's in P-1 and is made of molecules, with 1 C24H34N2O2Zn2 in a primitive cell.", "method": "Plane-wave PAW DFT in VASP 6.6.1, at 520 eV, without spin–orbit coupling. rev-vdW-DF2 relaxed the crystal, with its cell and in its starting symmetry unless a mode at Γ proved clearly unstable, and the free molecule. r²SCAN-D4, r²SCAN+rVV10 and, in all but the dearest crystals, PBE0-D4 are single points on those structures. The compound is taken to stay this crystal and to evaporate whole: melting, other crystal forms, the loss of a ligand and decomposition weren't calculated, so a value doesn't show that it can be sublimed. Each molecule is in a cube that keeps it over 9 Å from its images, with a dipole correction. The crystal's k-mesh is 2×2×2 for its energies, in a primitive cell of 8.2×8.8×9.5 Å. PBE0's exact exchange is cut off at 7 Å in both phases. No other size of molecule was tried in the vapour. Its vibrations weren't calculated, so it has no vapour pressure, and the crystal's stability is untested.", "known_errors": ["In a check against measurements, rev-vdW-DF2 met our marks for enthalpies and temperatures, but missed our mark for changes between like compounds. They're mostly halides, carbonyls, cyclopentadienyls and β-diketonates, with no amide or alkoxide. Some vibrations, single points and gases' shapes were redone after its first scores.", "On 69 measured crystals the enthalpy's mean error was 13% in rev-vdW-DF2, 13% in r²SCAN-D4, 19% in r²SCAN+rVV10 and 11% in PBE0-D4, with biases of +8%, +3%, +17% and +3%. Part of that is the measurements', as two of one compound differ by 13% on average, in the 39 that have several. In rev-vdW-DF2 the change between 92 like pairs was off by 14 kJ/mol (81% of its mean size), with the right sign in 40 of the 53 changes of 10 kJ/mol or more.", "On 29, the kelvins at which a measured pressure is reached were off by 8%, 12%, 8% and 12%, in that order of methods, and the pressures by a mean 1.0, 1.6, 1.0 and 1.7 powers of ten. For the 16 metal-organics, hypothetical packings included, log10 of the calculated pressure over the measured one averaged +1.2, +1.9, +0.1 and +2.4, and 9 M(acac)3's entropies of sublimation were 12 to 20% too high, which r²SCAN+rVV10's high enthalpies offset.", "Hypothetical packings were off by 24% in 25 enthalpies and 15% in 6 temperatures, in rev-vdW-DF2. The worst temperature, ZrBr4's, was off by -44%.", "A second DFT program, our DFT code, repeated 44 early crystals' static energies on the same structures. It differed by a mean 1.5% in r²SCAN+rVV10, but was always lower in rev-vdW-DF2: by 4 to 7% for compounds with carbon, and by up to 18% for halides.", "In small crystals, 680 eV (six tested) or finer grids (five) moved the static energies by 0.6% at most. Another 3 Å on the least vacuum and the mesh's least repeat (eleven) moved them by up to 0.3%, or 2% in SbI3. A larger cell for the vibrations moved six crystals' entropies by up to 1.6%, and their lowest optical modes by up to 7%, but in 39 whose first cell had forces of over 0.04 eV/Å it moved the entropy by up to 6%, and in 17 of those a low mode by 10 to 58%. ", "For a random 30 early molecules of over 35 atoms, a longer search of the gas's shapes, from another seed, gained at most 0.6 kJ/mol (0.3% of the static energy). "], "spin": {"net_unpaired_electrons": "0", "about": "No other spin of the crystal's own molecule was calculated. The monomer's spin was chosen separately."}, "sublimation": [{"change": "Zn2(C10H12NO)2(Et)2, crystal → Zn2(C10H12NO)2(Et)2, gas", "static_energy_kJ_per_mol": {"rev-vdW-DF2": 176.6, "r²SCAN-D4": 170.4, "r²SCAN+rVV10": 191.0, "PBE0-D4": 163.5, "range": "27.5 kJ/mol, 16% of their mean size"}, "enthalpy_at_298_K_kJ_per_mol_guessed_as_2RT_less": {"rev-vdW-DF2": 171.6, "r²SCAN-D4": 165.4, "r²SCAN+rVV10": 186.1, "PBE0-D4": 158.5, "range": "27.6 kJ/mol, 16% of their mean size"}}, {"change": "1/2 Zn2(C10H12NO)2(Et)2, crystal → ZnC12H17NO (the monomer), gas", "static_energy_kJ_per_mol": {"rev-vdW-DF2": 117.4, "r²SCAN-D4": 121.0, "r²SCAN+rVV10": 133.1, "PBE0-D4": 114.6, "range": "18.5 kJ/mol, 15% of their mean size"}, "enthalpy_at_298_K_kJ_per_mol_guessed_as_2RT_less": {"rev-vdW-DF2": 112.5, "r²SCAN-D4": 116.0, "r²SCAN+rVV10": 128.1, "PBE0-D4": 109.6, "range": "18.5 kJ/mol, 16% of their mean size"}}], "parts_of_the_first_static_energy_kJ_per_mol": {"parting_the_rigid_molecules_in_rev-vdW-DF2": 191.2, "their_relaxing_in_the_gas_in_rev-vdW-DF2": -14.6, "the_D4_term_of_r²SCAN-D4": 107.8, "the_D4_term_of_PBE0-D4": 179.0}, "in_rev-vdW-DF2": {"mean_bonds_Å": {"measured": {"Zn–N": 2.006, "Zn–O": 2.101, "Zn–C": 1.976}, "relaxed_crystal": {"Zn–N": 1.994, "Zn–O": 2.148, "Zn–C": 1.971}, "gas": {"Zn–N": 1.989, "Zn–O": 2.203, "Zn–C": 1.958}}, "crystal": {"density_g_per_cm3": 1.469, "short_contacts_between_molecules_Å": {"H···H": 2.05, "C···H": 2.78, "C···C": 3.44, "Zn···C": 3.76}, "space_group": "P-1", "hall_symbol": "-P 1", "cell_Å_and_degrees": [8.157, 8.619, 9.492, 100.146, 91.984, 117.007], "fractional_sites": "Zn 0.5661 0.1125 0.6624; O 0.6186 0.1629 0.4570; N 0.8163 0.1260 0.6572; C 0.2022 0.3989 0.3430; C 0.2235 0.3208 0.4559; C 0.0386 0.3904 0.2873; C 0.0970 0.2325 0.5437; C 0.8606 0.3088 0.3289; C 0.9084 0.1959 0.5524; C 0.7961 0.2241 0.4432; C 0.0332 0.2709 0.8832; C 0.7576 0.9681 0.8545; C 0.5578 0.3061 0.9505; C 0.9063 0.0945 0.7776; C 0.4398 0.2003 0.8039; H 0.3260 0.4691 0.2923; H 0.3611 0.3302 0.4779; H 0.0476 0.4554 0.1966; H 0.1522 0.1842 0.6224; H 0.7509 0.3160 0.2648; H 0.1048 0.2480 0.9717; H 0.9492 0.3321 0.9309; H 0.1396 0.3659 0.8298; H 0.8220 0.9355 0.9408; H 0.6616 0.8432 0.7790; H 0.6762 0.0306 0.9049; H 0.6866 0.4227 0.9385; H 0.5997 0.2248 0.0058; H 0.4843 0.3576 0.0257; H 0.9898 0.0291 0.7357; H 0.3966 0.2865 0.7566; H 0.3103 0.0857 0.8189"}, "gas": {"Zn2(C10H12NO)2(Et)2": {"search": "The learned potential OrbMol-v2 relaxed 56 shaken starts, with any groups turned, and no other isomer tried. DFT relaxed the shape that it has in the crystal's start, and the potential's lowest. The second ended lower, by 5.8 kJ/mol.", "ligand_atoms_at_bonding_distance": "Zn has 1 C and 1 N and 2 O (×2)", "dipole_D": 0.7, "structure_Å": "Zn -0.028 1.240 1.266; Zn -0.088 -0.981 -1.057; O 0.194 -0.826 1.287; O -0.109 1.088 -1.024; N -1.903 0.669 1.618; N 1.776 -0.587 -1.620; C -2.883 -3.517 3.142; C 3.081 3.571 -2.986; C -3.672 -2.390 2.869; C 3.670 2.300 -3.080; C -1.528 -3.650 2.883; C 1.845 3.860 -2.433; C -3.326 -1.150 2.361; C 3.214 1.063 -2.663; C -0.646 -2.735 2.298; C 0.911 2.997 -1.850; C -2.064 -0.603 1.975; C 2.015 0.668 -1.991; C -0.823 -1.414 1.861; C 0.925 1.612 -1.633; C -2.526 3.035 1.685; C -3.747 1.411 0.190; C 2.610 -2.270 -3.214; C 2.544 -2.718 -0.725; C 2.810 1.965 1.468; C -1.316 -3.676 -1.312; C -3.029 1.600 1.534; C 2.749 -1.662 -1.812; C 1.394 2.515 1.693; C -1.620 -2.171 -1.330; H -3.393 -4.378 3.580; H 3.653 4.407 -3.394; H -4.737 -2.502 3.098; H 4.651 2.278 -3.567; H -1.082 -4.614 3.144; H 1.547 4.913 -2.449; H -4.170 -0.468 2.252; H 3.898 0.244 -2.885; H 0.377 -3.087 2.136; H -0.005 3.463 -1.475; H -3.371 3.739 1.654; H -1.836 3.294 0.865; H -1.994 3.173 2.639; H -4.605 2.097 0.108; H -4.112 0.380 0.067; H -3.046 1.620 -0.633; H 3.348 -3.072 -3.365; H 1.603 -2.699 -3.335; H 2.752 -1.512 -3.999; H 3.306 -3.508 -0.810; H 2.611 -2.264 0.275; H 1.552 -3.190 -0.823; H 2.992 1.053 2.061; H 3.592 2.696 1.744; H 2.983 1.697 0.413; H -0.596 -3.959 -2.098; H -0.882 -3.992 -0.349; H -2.223 -4.287 -1.472; H -3.741 1.412 2.361; H 3.773 -1.258 -1.691; H 1.246 3.431 1.095; H 1.274 2.823 2.746; H -2.083 -1.896 -2.295; H -2.375 -1.934 -0.560"}, "ZnC12H17NO (the monomer)": {"search": "The learned potential OrbMol-v2 relaxed 32 shaken starts, with its groups turned and its ligands swung about the metal. DFT relaxed the shape that it has in the crystal's start, and the potential's lowest. They ended within 0.3 kJ/mol.", "net_unpaired_electrons": 0, "ligand_atoms_at_bonding_distance": "Zn has 1 C and 1 N and 1 O", "dipole_D": 3.34, "structure_Å": "Zn -1.298 -0.767 0.560; O -1.470 0.733 -0.744; N 0.619 -0.501 0.171; C 2.017 2.867 -2.583; C 0.638 2.988 -2.708; C 2.696 1.949 -1.778; C -0.374 2.261 -2.086; C 2.211 0.952 -0.941; C -0.337 1.193 -1.166; C 0.889 0.530 -0.638; C -2.407 -1.852 3.071; C 2.168 -0.620 2.083; C 1.172 -2.708 1.072; C -2.674 -1.709 1.565; C 1.681 -1.294 0.794; H 2.632 3.559 -3.164; H 0.288 3.772 -3.388; H 3.788 2.023 -1.803; H -1.400 2.548 -2.332; H 2.997 0.396 -0.426; H -2.306 -0.872 3.565; H -1.479 -2.411 3.276; H -3.222 -2.390 3.585; H 2.522 0.404 1.895; H 2.990 -1.195 2.537; H 1.342 -0.566 2.810; H 1.976 -3.327 1.498; H 0.819 -3.188 0.146; H 0.339 -2.691 1.793; H -3.626 -1.176 1.400; H -2.803 -2.707 1.110; H 2.531 -1.386 0.092"}}}, "run_times": ["r²SCAN single point on a molecule, to choose its spin, in VASP, 2 runs (32 to 64 atoms): 60 to 107 s each on 16 vCPUs (Intel Xeon).", "rev-vdW-DF2 relaxation of a crystal and its cell in VASP (64 atoms): 496 s on 16 vCPUs (AMD EPYC).", "single points on a crystal, up to r²SCAN+rVV10, in VASP (64 atoms): 375 s on 16 vCPUs (AMD EPYC).", "single points on a crystal, up to PBE0, in VASP (64 atoms): 2,404 s on 16 vCPUs (AMD EPYC).", "rev-vdW-DF2 single point on a molecule in its crystal's shape, in VASP (64 atoms): 213 s on 16 vCPUs (AMD EPYC).", "a search of a molecule's shapes, with the learned potential OrbMol-v2, 3 runs (32 to 64 atoms): 58 to 342 s each on 8 vCPUs (AMD EPYC, Intel Xeon).", "rev-vdW-DF2 relaxation of a molecule in VASP, 4 runs (32 to 64 atoms): 532 to 3,733 s each on 16 vCPUs (AMD EPYC).", "single points on a molecule, up to r²SCAN+rVV10, in VASP, 2 runs (32 to 64 atoms): 263 to 825 s each on 16 vCPUs (AMD EPYC).", "single points on a molecule, up to PBE0, in VASP, 2 runs (32 to 64 atoms): 167 to 589 s each on 16 vCPUs (AMD EPYC, Intel Xeon)."]}